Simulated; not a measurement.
{"formula": "Y2InTe4", "space_group": "C2/m", "property": "relaxed structure and formation energy", "method": {"name": "r²SCAN+rVV10", "program": "dft"}, "notes": ["A learned potential took the relaxation's first steps, and DFT finished it. No distortion of lower symmetry was looked for, except any that an order of spins or orbitals brings, so the crystal may be unstable against one.", "The values with spin–orbit coupling rest on a further run, with no atom moved. All the others leave it out.", "The hull is built from a list of measured and predicted phases of these elements, in the same method. Most of those were relaxed by a learned potential and then loosely by DFT, which in a few left the potential's cell as it was.", "In our tests the cohesive energies of 22 transition metals missed by 0.4 eV per atom on average, and a compound carries its elements' errors in proportion.", "The states at the Fermi level are averaged over about 0.1 eV.", "A label such as Te1 counts that element's sites, in the structure's order.", "The formation energy is relative to hcp Y (ferromagnetic in r²SCAN+rVV10, unlike the real metal; the moments lower that metal by about 40 meV per Y atom), fcc In and trigonal Te.", "Our list of phases has no other structure of this formula, so none was compared."], "values": {"formation_energy_eV_per_atom": -1.234, "energy_above_hull_meV_per_atom": 95, "cohesive_energy_eV_per_atom": 4.28, "band_gap_eV": 0.0, "states_at_fermi_level_per_eV_per_atom": 0.33, "unenhanced_sommerfeld_coefficient_mJ_per_K2_per_mol_of_atoms": 0.78, "density_g_per_cm3": 5.65, "volume_Å3_per_atom": 33.69, "magnetic_order": "none", "formation_energy_with_spin_orbit_eV_per_atom": -1.226, "band_gap_with_spin_orbit_eV": 0.0, "states_at_fermi_level_with_spin_orbit_per_eV_per_atom": 0.33, "dimensions_of_bonding": 3, "is_polar": false, "nearest_neighbours_Å": {"Y–Te": 3.03, "In–Te": 3.1}, "neighbours": {"Y": "6 Te at 3.03 to 3.14 Å [YTe₆ octahedron, angles 84 to 94°]", "In": "6 Te (2 at 3.10 and 4 at 3.12 Å) [InTe₆ octahedron]", "Te1": "3 Y (2 at 3.03 and 1 at 3.10 Å) and 1 In at 3.10 Å", "Te2": "3 Y (1 at 3.08 and 2 at 3.14 Å) and 2 In at 3.12 Å"}, "shortest_distances_of_other_pairs_Å": {"Y–In": 3.7}, "lowest_mixture_of_other_formulas": [{"formula": "Y2Te3", "space_group": "Fddd", "share_of_atoms": 0.714, "formation_energy_eV_per_atom": -1.685, "structure_is_from": "the Materials Project"}, {"formula": "InTe", "space_group": "R3m", "share_of_atoms": 0.286, "formation_energy_eV_per_atom": -0.439, "structure_is_by_analogy": true}], "energy_above_that_mixture_meV_per_atom": 95}, "structure": {"cell": {"a": 15.987, "b": 4.326, "c": 7.65, "beta": 116.92}, "sites": [["Y", "4i", 0.2587, 0, 0.276], ["In", "2a", 0, 0, 0], ["Te", "4i", 0.1185, 0, 0.4524], ["Te", "4i", 0.3658, 0, 0.0272]], "relaxed_in": "r²SCAN+rVV10", "before_relaxation": {"source": "a calculated one from the Alexandria database", "space_group": "C2/m", "cell": {"a": 16.291, "b": 4.349, "c": 7.742, "beta": 115.71}, "sites": [["Y", "4i", 0.2605, 0, 0.2793], ["In", "2a", 0, 0, 0], ["Te", "4i", 0.1217, 0, 0.4539], ["Te", "4i", 0.3612, 0, 0.0173]]}}, "notes_on_the_results": {"notes": ["Through its 6 Te, Y shares a face with 1 In, edges with 6 Y, and corners with 6 In. Through its 6 Te, In shares faces with 2 Y, edges with 2 In, and corners with 12 Y.", "No lower state came from starting with parallel or opposed spins."], "on_the_method": {"known_error": "On compounds with a large volume per atom in our tests, it missed measured formation enthalpies by 0.06 eV per atom and volumes by 1.7% on average. Its competing phases and elements may have used any of our builds. Put on one zero, their energies agreed within 0.13 meV per atom in nine of ten, but about one magnetic run in fifty ended in another state."}}, "run_times": {"relaxation_and_ground_state": ["The learned potential PET-MAD, first guess at the structure, which DFT may not use (7 atoms): 12 s on 4 vCPUs (Intel Xeon).", "r²SCAN+rVV10 single point, 5 runs (7 atoms): from 10 s (135 k-points, light settings) to 20 s (48 k-points, spin-polarised) on 4 vCPUs (Intel Xeon), summing to 68 s.", "r²SCAN+rVV10 single point, 8 runs: from 4 s (7 atoms, 135 k-points, spin-polarised, light settings) to 28 s (14 atoms, 96 k-points, spin-polarised, light settings) on 16 vCPUs, summing to 84 s.", "r²SCAN+rVV10 relaxation (7 atoms, 200 k-points, 7 steps): 13 s on 16 vCPUs (Intel Xeon).", "r²SCAN+rVV10 single point with band energies (7 atoms, 200 k-points, bands at 278 k-points): 9 s on 16 vCPUs (Intel Xeon).", "r²SCAN+rVV10 single point with density of states (7 atoms, 80 k-points, 640-point k-mesh for the density of states): 14 s on 16 vCPUs (Intel Xeon).", "r²SCAN+rVV10+SOC single point with density of states (7 atoms, 80 k-points, 640-point k-mesh for the density of states): 37 s on 16 vCPUs (Intel Xeon).", "Together these used 47 vCPU-minutes."]}}